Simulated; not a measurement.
{"fragment": "CH3N(CH3)CH2CHNCH", "formula": "C5H10N2", "face": "NiAl(100)", "about": "Part of a network of reactions for the thermal atomic layer deposition of NiAl on itself. The slab was cut from the crystal at rev-vdW-DF2's lattice (a = 2.881 Å), and is 8.6 Å thick, with its lowest 57% of atoms held and Al outermost. In rev-vdW-DF2 its surface energy is 26% above that of the lowest face that was tried, (110), at chemical potentials midway between those of the film's equilibria with its two neighbouring solids. In rev-vdW-DF2's tests of this slab with Cl, CO and an adatom, a finer k-mesh than the energies' moved an energy of adsorption by up to 0.02 eV (1.4%), a wider cell (where the site was the same) by 0.007 eV (0.4%), and more held layers by 0.03 eV (1.9%), where the percentages are of those energies' mean size.", "method": "Plane-wave PAW DFT. rev-vdW-DF2 made the structures and vibrations, from starts that learned potentials proposed, and r²SCAN+rVV10, optB88-vdW and RPBE are single points on those structures. optB88-vdW is close kin to rev-vdW-DF2, so their agreement shows little, and RPBE has no dispersion, so it binds large fragments too weakly. A star marks what is adsorbed. Each fragment is alone in its cell on a clean face, where a film that grows is crowded and rough. Energies are electronic, with no zero-point energy unless they say so. The slab is Al48Ni36, with its lowest 48 atoms held, in a cell of 1.00 nm² by 25 Å, with a dipole correction. Its k-mesh is 2×2 shifted for structures and 3×3 shifted for energies, which are extrapolated from a Gaussian smearing of 0.2 eV. Each energy had a search for lower electronic states. rev-vdW-DF2's also tested for a magnet, and the other methods have spin only where it found one. Free molecules and solids were relaxed in rev-vdW-DF2 too, in cells and meshes of their own, and each method has one cutoff for them and the slab. Atoms count as bonded within 1.22 times the sum of their covalent radii plus 0.1 Å, and hollows of different stacking aren't told apart. Wavenumbers are with the slab held still, so by the reduced mass the stretch of a bond to one of its atoms is too low, by up to about half where that atom is much the lighter.", "search": "The learned potential PET-MAD relaxed 112 starts, which were made by docking it at random sites. It then tried 96 changes to the lowest. Another learned potential relaxed 144 more starts. DFT relaxed 3 of the proposed structures.", "known_errors": ["Against 9 binding energies of H, O and small molecules on Ru, Rh and Ir, derived from measurements, the mean absolute error was 0.33 eV (29% of the mean size) in rev-vdW-DF2, 0.49 (43%) in r²SCAN+rVV10, 0.33 (29%) in optB88-vdW and 0.29 (25%) in RPBE. In rev-vdW-DF2, all of them were too strong. RPBE's error is mostly that of NH₃ and two alkanes, which it binds too weakly or not at all. In rev-vdW-DF2, 7 differences between them of over 0.2 eV (0.61 on average) were 25% off, and 100% had the right sign. So rev-vdW-DF2 missed our pass mark (0.2 eV and 25%, with differences under 50% off and 85% right in sign). Trends between faces are barely tested. No measured case had a halogen, a precursor or a large ligand, or was on Mo or a compound.", "A random 75 early fragments were searched again, about three times as hard and from another seed. In rev-vdW-DF2 that found a state over 0.1 eV lower (3% of a mean formation energy) in 6 of them, by at most 0.8 eV. The larger ones among them had had about 50 to 65 starts on PET-MAD, where later ones have 112."], "first_starts_that_became_something_else_on_PET-MAD": {"cyclo[CH2CHNCHN(CH3)2]*": 2}, "formation_energy_eV": {"reaction": "5 CH4(g) + 2 NH3(g) → CH3N(CH3)CH2CHNCH* + 8 H2(g)", "rev-vdW-DF2": 3.49, "r²SCAN+rVV10": 4.16, "optB88-vdW": 3.29, "RPBE": 6.02, "range": "2.73 eV, 64% of their mean size (0.87 eV without RPBE)", "signs": "agree"}, "in_rev-vdW-DF2": {"bonded": "C to 2 Al; N to 2 Al; C to 1 Al; N to 1 Al", "bonds_to_the_slab_Å": {"C1–Al(s)": [2.01, 2.14], "N3–Al(s)": [1.92, 2.45], "C4–Al(s)": [2.05], "N9–Al(s)": [2.16]}, "own_bonds_Å": {"C1–N3": 1.45, "N3–C4": 1.47, "C4–C6": 1.52, "C6–N9": 1.51, "N9–C10": 1.49, "N9–C14": 1.49}, "bader_charge_e": -2.64, "bader_charges_e": {"C1": -0.86, "N3": -1.33, "C4": -0.23, "C6": 0.27, "N9": -1.11, "C10": 0.27, "C14": 0.27}, "work_function_eV": {"clean": 4.22, "with_it": 3.29}, "largest_move_of_a_slab_atom_Å": 0.25, "poses_and_their_eV_above_it_on_the_structures_mesh": [["C to 2 Al; N to 2 Al; C to 1 Al; N to 1 Al", 0.0], ["C to 1 Al (×2); N to 1 Al (×2)", 0.07], ["C to 2 Al; N to 1 Al (×2); C to 1 Al", 0.41]], "structure_Å": "C1 0.00 0.00 1.48; H2 0.41 -0.11 2.50; N3 -1.29 0.67 1.47; C4 -1.29 2.06 1.95; H5 -0.45 2.22 2.64; C6 -2.63 2.46 2.57; H7 -2.61 2.36 3.67; H8 -3.42 1.79 2.19; N9 -3.07 3.87 2.26; C10 -4.37 4.10 2.95; H11 -5.13 3.40 2.55; H12 -4.71 5.13 2.76; H13 -4.26 3.94 4.03; C14 -2.09 4.81 2.85; H15 -2.41 5.85 2.66; H16 -1.10 4.65 2.39; H17 -2.02 4.65 3.94; Al(s) 1.38 0.89 0.10; Al(s) -0.03 -1.44 0.07; Al(s) -0.92 2.61 0.01; Al(s) -2.43 0.21 0.00; Al(s) -3.28 4.13 0.13"}, "run_times": ["a search for a fragment's poses with the learned potential PET-MAD (101 atoms): 501 s on 16 vCPUs (Intel Xeon).", "relaxations with a learned potential, and not DFT (101 atoms): 19 s on one shared H100.", "rev-vdW-DF2 relaxation of a slab, 4 runs (84 to 101 atoms): 45 to 213 s each on 16 vCPUs (AMD EPYC, Intel Xeon).", "rev-vdW-DF2 single point on a slab, with a search for lower electronic states, 4 runs (84 to 101 atoms): 25 to 516 s each on 16 vCPUs (AMD EPYC, Intel Xeon).", "r²SCAN+rVV10 single point on a slab, with a search for lower electronic states, 2 runs (84 to 101 atoms): 214 to 312 s each on 16 vCPUs (Intel Xeon).", "optB88-vdW single point on a slab, with a search for lower electronic states, 2 runs (84 to 101 atoms): 37 to 134 s each on 16 vCPUs (AMD EPYC, Intel Xeon).", "RPBE single point on a slab, with a search for lower electronic states, 2 runs (84 to 101 atoms): 30 to 58 s each on 16 vCPUs (AMD EPYC, Intel Xeon).", "rev-vdW-DF2 force constants of an adsorbate by finite differences in the DFT code, 3 runs (101 atoms): 450 to 887 s each on 16 vCPUs (AMD EPYC, Intel Xeon)."]}